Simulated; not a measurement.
{"formula": "La8GeSe4S3", "space_group": "R-3m", "property": "electric field gradients and quadrupole couplings", "method": {"name": "r²SCAN+rVV10", "program": "dft", "known_error": "In our tests on 74 crystals, 83 quadrupole couplings of various elements lay typically 10% from the measured ones, and within 25% four times in five, though small ones can be far off."}, "notes": ["The gradients are for atoms at rest. Vzz is the tensor's principal value of largest size. A coupling is the size of eQVzz/h, for the isotope's tabulated quadrupole moment Q (Stone, IAEA, INDC(NDS)-0833, 2021). A site's number counts its element's sites in the structure's order."], "caution": "Some of these results are doubtful; see the notes after them.", "values": {"sites": {"La1": {"Vzz_1e21_V_per_m2": -0.49, "asymmetry": 0.0, "Vzz_axis": "along c", "isotope": "139La", "quadrupole_coupling_size_MHz": 2.44, "highest_NQR_line_MHz": 0.523}, "La2": {"Vzz_1e21_V_per_m2": -5.73, "asymmetry": 0.09, "Vzz_axis": "along its bonds to Ge and Se", "isotope": "139La", "quadrupole_coupling_size_MHz": 28.6, "highest_NQR_line_MHz": 6.12}, "Ge": {"Vzz_1e21_V_per_m2": null}, "Se1": {"Vzz_1e21_V_per_m2": 0.5, "asymmetry": 0.0}, "Se2": {"Vzz_1e21_V_per_m2": -1.74, "asymmetry": 0.51}, "S": {"Vzz_1e21_V_per_m2": -0.69, "asymmetry": 0.4, "isotope": "33S", "quadrupole_coupling_size_MHz": 1.17, "highest_NQR_line_MHz": 0.598}}}, "structure": {"cell": {"a": 8.488, "c": 21.102}, "sites": [["La", "6c", 0, 0, 0.2559], ["La", "18h", 0.1655, 0.8345, 0.5879], ["Ge", "3a", 0, 0, 0], ["Se", "3b", 0, 0, 0.5], ["Se", "9d", 0.5, 0, 0.5], ["S", "9e", 0.5, 0, 0]], "relaxed_in": "r²SCAN+rVV10", "starting_structure": "a calculated one from the Alexandria database"}, "ground_state": {"method": "r²SCAN+rVV10", "program": "dft", "energy_above_hull_meV_per_atom": 9, "magnetic_order": "none"}, "notes_on_the_results": {"notes": ["In 10²¹ V/m², Vzz comes out as +0.18 (asymmetry 0.00) at Ge. That isn't given as a value, since it changes much with the k-points.", "At La1, a coarser mesh of k-points changes the gradient by 10%.", "At Se1, Se2 and S, a coarser mesh of k-points may change the gradient by up to a quarter, or by 0.04 × 10²¹ V/m² where it is small."]}, "run_times": {"this_property": ["r²SCAN+rVV10 single point with electric field gradients, 2 runs (16 atoms): 13 s (432 k-points) and 32 s (6×6×6 k-mesh) on 16 vCPUs."]}}